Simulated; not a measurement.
{"formula": "BaAg2TiSe3S", "space_group": "P1", "property": "spin–orbit splittings at the band edges", "method": {"name": "r²SCAN with spin–orbit coupling", "program": "dft", "known_error": "In our tests on 11 semiconductors with no atom heavier than tellurium, r²SCAN's split-off energies were typically 5% under the measured ones (in Carrier and Wei, arXiv:cond-mat/0403409), while its gaps are usually too narrow, and its spin splittings have had only one test against measurement (Sakano et al., arXiv:1205.3005)."}, "notes": ["The bands, and so the gap, were made self-consistent with spin–orbit coupling, with no atom moved.", "Coordinates of k are in the reciprocal axes of the conventional cell.", "The remaining notes are on the crystal's structure and ground state.", "r²SCAN+rVV10 puts Cu's and Ag's filled d levels too high, so such a compound's gap is typically 0.6 to 1.1 eV too narrow, and can close."], "caution": "Some of these results are doubtful; see the notes after them.", "values": {"r²SCAN_gap_without_the_coupling_eV": 0.74, "r²SCAN_gap_with_the_coupling_eV": 0.73, "valence_top_at": "zone-boundary point k = (−0.5, 0.5, 0.5)", "conduction_bottom_at": "near k = (−0.4, 0.5, 0.48)", "valence_spin_splitting_meV": 0, "valence_spin_splitting_coefficient_α_eV_Å": 0.1, "conduction_spin_splitting_meV": 2}, "structure": {"cell": {"a": 6.347, "b": 6.48, "c": 6.613, "alpha": 100.71, "beta": 117.88, "gamma": 108.89}, "sites": [["Ag", "1a", 0, 0, 0], ["Ag", "1a", -0.0016, 0.2617, 0.3967], ["Ba", "1a", 0.4506, 0.6721, 0.1869], ["Ti", "1a", 0.5043, 0.1994, 0.7083], ["Se", "1a", 0.0937, 0.8531, 0.358], ["Se", "1a", 0.5107, 0.1739, 0.0706], ["Se", "1a", 0.5063, 0.5663, 0.6892], ["S", "1a", 0.8647, 0.2025, 0.7171]], "relaxed_in": "r²SCAN+rVV10", "starting_structure": "a calculated one from the Open Quantum Materials Database"}, "ground_state": {"method": "r²SCAN+rVV10", "program": "dft", "energy_above_hull_meV_per_atom": 47, "magnetic_order": "none"}, "notes_on_the_results": {"notes": ["r²SCAN's gap with the coupling, 0.73 eV, is well under HSE06's with spin–orbit coupling, 1.33, which can make the spin splittings many times too large.", "Without the coupling, neither edge is a threefold level that lies clear of the other bands, so no split-off energy is given.", "Spins at the valence edge: the band's two branches lie within 1 meV of each other. Near the zone-boundary point k = (−0.5, 0.5, 0.5) they part by 2αk, with a linear coefficient α of 0.10 eV Å roughly along [1 1 3], under 0.05 roughly along [3 1 1], and next to nothing at right angles to both. The spins point towards the point or away from it, in a radial pattern, one way where k lies roughly along [3 1 2] and the other way where it lies across that. Their component along any one axis makes up at most 79% of their squared length, with each direction of k weighted by its splitting squared. Rashba's pattern makes up 9% of the spins' squared length, with the same weights.", "Spins at the conduction edge: the band's two branches lie 1.7 meV apart. The edge lies 0.120 Å⁻¹ from the zone-boundary point k = (−0.5, 0.5, 0.5), where time reversal makes them meet, and 9.1 meV lower than the band there. That is more than the splitting, so the edge has been moved by something else, and no linear coefficient describes it. Close to that point the band's branches part by 2αk, with α of 0.06 eV Å roughly along [1 3 3] and next to nothing across it, which doesn't count as the edge's.", "The remaining notes are on the crystal's structure and ground state.", "The crystal's relaxation moved far from the starting structure."]}, "run_times": {"this_property": ["r²SCAN single point (8 atoms, 4×4×4 k-mesh): 23 s on 4 vCPUs (AMD EPYC).", "r²SCAN single point (8 atoms, 6×6×6 k-mesh): 15 s on 16 vCPUs (AMD EPYC).", "r²SCAN single point with band energies (8 atoms, 5×5×5 k-mesh, bands at 322 k-points): 23 s on 16 vCPUs (AMD EPYC).", "r²SCAN single point with band energies, 2 runs (8 atoms, 5×5×5 k-mesh): 38 s (bands at 39 k-points) and 43 s (bands at 45 k-points) on 4 vCPUs (AMD EPYC).", "r²SCAN+SOC single point with band energies (8 atoms, 80 k-points, with a search for the band edges over many further k-points): 58 s on 16 vCPUs (AMD EPYC).", "Together these used 33 vCPU-minutes."]}}